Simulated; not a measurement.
{"formula": "Cr5O2(PO4)2", "space_group": "P-1", "property": "magnetic ground state among collinear orders", "method": {"name": "r²SCAN+U (U = 1 eV on Cr)", "program": "dft", "known_error": "On oxides and halides with a U in our tests, it told rightly whether a magnet has a net moment or is an antiferromagnet in 158 of 184, missed measured ordered moments by 0.3 μB on average, and gave an order to 10 of 11 that really have none. Its competing phases and elements may have used any of our builds. Put on one zero, their energies agreed within 0.13 meV per atom in nine of ten, but about one magnetic run in fifty ended in another state."}, "notes": ["The moments are spins alone, and a site's is that within a sphere whose radius is about 0.4 of its atom's shortest bond.", "A label such as Cr1 counts that element's sites, in the structure's order.", "In our tests on oxides, the gap in r²SCAN with a U missed measured ones by 0.5 eV on average, and was about as often too wide as too narrow."], "caution": "Some of these results are doubtful; see the notes after them.", "structure": {"cell": {"a": 5.259, "b": 5.38, "c": 7.866, "alpha": 96.45, "beta": 90.85, "gamma": 109.64}, "sites": [["Cr", "1a", 0, 0, 0], ["Cr", "2i", 0.1158, 0.2546, 0.6316], ["Cr", "2i", 0.2885, 0.6343, 0.0418], ["P", "2i", 0.4468, 0.158, 0.2896], ["O", "2i", 0.0515, 0.3246, 0.8783], ["O", "2i", 0.1872, 0.1048, 0.3909], ["O", "2i", 0.3173, 0.6323, 0.6106], ["O", "2i", 0.3737, 0.2531, 0.1168], ["O", "2i", 0.4926, 0.0991, 0.7625]], "relaxed_in": "r²SCAN+U (U = 1 eV on Cr)", "starting_structure": "a calculated one from the Open Quantum Materials Database"}, "values": {"magnetic_order": "antiferromagnetic", "kind_of_order_is_decided_in_this_method": true, "net_moment_μB_per_formula_unit": 0.0, "site_moments_μB": {"Cr1": [3.01, -3.01], "Cr2": [3.05, -3.05], "Cr3": [2.96, -2.96]}, "list_of_orders": [{"order": "the ground state's order (spins opposed in all of the Cr1–Cr3 pairs at 2.90 Å, all of the Cr3–Cr3 pairs at 2.92 Å, all at 3.08 Å and none of the Cr1–Cr2 pairs at 3.32 Å)", "energy_meV_per_magnetic_atom": -99}, {"order": "spins opposed in all of the Cr1–Cr3 pairs at 2.90 Å, all of the Cr3–Cr3 pairs at 2.92 Å, none at 3.08 Å and none of the Cr1–Cr2 pairs at 3.32 Å", "energy_meV_per_magnetic_atom": -89}, {"order": "spins opposed in all of the Cr1–Cr3 pairs at 2.90 Å, none of the Cr3–Cr3 pairs at 2.92 Å, all at 3.08 Å and none of the Cr1–Cr2 pairs at 3.32 Å", "energy_meV_per_magnetic_atom": -87}, {"order": "parallel spins", "energy_meV_per_magnetic_atom": 0}]}, "ground_state": {"method": "r²SCAN+U", "program": "dft", "energy_above_hull_meV_per_atom": 103}, "notes_on_the_results": {"notes": ["By their coarse meshes of k-points, the list's energies can be several meV off.", "Spins are opposed in all of the Cr1–Cr3 pairs at 2.90 Å and in all of the Cr3–Cr3 pairs at 2.92 Å.", "This is the lowest state found from 47 collinear starts. The list's distances and energies, per Cr, are from rougher runs with fewer k-points, on one structure close to the final one. With the two compared states relaxed and with the full k-points, this state lies 70 meV per Cr below parallel spins. The list leaves out further states, from −76 up.", "The electrons with a U may settle in several states, and this is the lowest that a search found in this cell."]}}